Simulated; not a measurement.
{"material": "amorphous SiO₂/largely crystalline HfO₂ with an oxide layer of 75% Li and 25% V", "family": "dipole layers between amorphous silica and largely crystalline hafnia", "design": {"dopant": "V", "codopant": "Li", "share": 75}, "added_cations_1e14_per_cm2": {"Li": 5.44, "V": 1.81}, "method": "Learned potentials made this structure. NEP89 quenched the two films, and PET-MAD relaxed them, and then, with every mass set to 25 u, melted the middle of the stack at 5000 K, held it at 3200 K for 4.5 ps, cooled it to 1400 K in 9 ps and then to 100 K, and relaxed it. r²SCAN at 500 eV (PAW, Γ point, dipole correction) then relaxed it for up to 12 steps, towards 0.12 eV/Å. Atoms tagged 0 stayed where the potentials put them, and those tagged 2 moved as one body. The undoped stacks' and crystalline oxides' values were calculated beforehand in the DFT code, with the same PAW files. A threshold shift is the vacuum step of a blank, which is the same stack with a layer of HfO₂, less this stack's.", "check_against_measurements": "This method missed its check: for six elements, differences between mean shifts were 0.32 V off, where 0.25 was allowed and predicting no change gives 0.44. That supports a large change's direction, and not its size. The other quantities are unchecked. No measured shift was compared for Li. No measured shift was compared for V.", "limits": "There is no silicon channel, gate metal or fixed charge, and the layer was put at the interface by hand. The potentials have no explicit long-range electrostatics. PET-MAD's energies favour large dipoles more than r²SCAN's do, so it probably exaggerates differences between layers. The slab's free faces can set its gap. The melt's height is fixed by an assumed volume for each oxide, which the added thickness mostly repeats.", "note": "This is one small glass. Its step scatters from glass to glass by 0.6 to 1.2 V, depending on the layer, so only the mean of many is a prediction. A state's shares are as the DFT code divides it among the atoms, and another division would give other shares.", "zero_of_the_shifts": "The blank only adds HfO₂ to HfO₂, which should shift nothing, yet its vacuum step lies 0.26 ± 0.05 V from that of the stack with no layer, for an unknown cause. So the zero of these shifts is unsure by about that much, and those from the blank were mostly more negative than the measured ones.", "threshold_shift_of_all_cells_V": {"mean": -0.813, "standard_error": 0.087, "cells": 126, "mean_from_the_stack_with_no_layer": -0.547}, "r2SCAN": {"vacuum_step_hafnia_less_silica_eV": -1.631, "slab_gap_eV": 2.492, "highest_filled_state_shares": {"O": 0.93, "Si": 0.03, "Hf": 0.0, "Li": 0.03, "V": 0.0}, "lowest_empty_state_shares": {"O": 0.26, "Si": 0.0, "Hf": 0.03, "Li": 0.0, "V": 0.7}, "threshold_shift_V": 0.857, "largest_force_left_eV_per_angstrom": 0.088, "dopants": {"Li": {"effective_coordination_number": 3.07, "oxygen_bond_angstrom": 1.982, "share_of_its_oxygens_on_Si": 0.47, "share_of_its_oxygens_on_Hf": 0.53}, "V": {"effective_coordination_number": 3.54, "oxygen_bond_angstrom": 1.72, "share_of_its_oxygens_on_Si": 0.25, "share_of_its_oxygens_on_Hf": 0.5}}, "Si_O_Si_bridges": 42, "oxygens_on_one_Si": 12, "O_O_bonds": 0}, "structure_from_the_learned_potentials": {"cell_angstrom": [10.5, 10.5, 28.0], "elements": "O O O O O O Si O O O O Si O Si O O O O O O Si Si O O O Si O O Si Si O O Si O O O Si Si O O O Si O Si O Si O O O O O Si Si Si O O Si Si O Si O Si O Si O O O Si O O O Si O O O Hf O O O Hf Hf Hf O O O Hf Hf O O O O O O O O O O O Hf O O Hf O Hf O Hf O O Hf Hf O O Hf O O Hf Hf Hf O O O O O Hf Hf Hf O O O O O O Hf O O O Hf Hf O O Hf Hf O O Li Li V V Li O Li Li O O O Li O O O O", "tags": "1000110101101101010001000110101111010011010010111001100011011011001000101211222212112122121222211111122121122121211221122221211112122112111222121111111111111111", "positions_angstrom": [[8.891, 4.182, 14.107], [0.661, 9.747, 8.152], [6.392, 0.08, 5.887], [7.056, 6.276, 7.777], [9.294, 1.629, 11.94], [6.728, 4.34, 9.754], [3.548, 4.322, 8.399], [1.618, 0.987, 12.521], [1.014, 5.761, 5.529], [0.16, 9.24, 12.571], [5.1, 8.378, 14.117], [2.032, 4.522, 5.828], [4.538, 0.378, 14.904], [9.588, 8.688, 11.399], [0.21, 8.219, 6.034], [8.674, 1.895, 9.397], [8.786, 9.761, 6.877], [3.619, 5.529, 9.424], [6.623, 9.384, 8.301], [3.448, 2.837, 9.046], [7.683, 5.137, 8.708], [3.891, 9.41, 14.476], [4.848, 4.446, 7.429], [6.923, 8.059, 5.952], [3.56, 4.6, 5.176], [10.252, 6.349, 9.523], [4.815, 4.514, 11.507], [0.083, 6.417, 7.94], [1.538, 10.342, 9.405], [8.781, 2.547, 7.901], [8.418, 8.067, 12.232], [2.769, 6.08, 11.767], [1.649, 9.888, 12.315], [1.871, 9.495, 10.746], [0.452, 0.403, 5.774], [1.907, 3.514, 11.712], [10.4, 6.648, 6.33], [6.131, 1.59, 6.454], [0.752, 5.282, 10.2], [7.705, 1.192, 14.417], [1.228, 3.154, 5.379], [1.489, 5.084, 11.627], [7.602, 1.926, 7.014], [0.953, 1.858, 6.34], [10.361, 7.74, 10.324], [5.069, 4.354, 5.823], [8.713, 5.888, 9.704], [5.252, 7.069, 10.802], [6.684, 2.648, 11.872], [2.431, 1.623, 6.949], [10.278, 2.245, 7.394], [1.979, 2.491, 12.968], [9.627, 1.081, 10.446], [3.51, 1.493, 8.142], [5.62, 2.829, 5.502], [5.017, 1.381, 7.608], [7.381, 4.782, 13.97], [6.368, 4.139, 11.345], [8.871, 6.285, 5.844], [4.17, 5.912, 10.917], [0.658, 1.132, 9.925], [7.275, 6.494, 6.185], [7.183, 5.144, 12.357], [10.483, 4.432, 14.091], [2.263, 4.556, 7.44], [8.531, 4.134, 7.769], [9.165, 10.002, 10.44], [10.399, 9.663, 6.706], [6.222, 5.468, 5.43], [3.064, 0.186, 8.951], [0.424, 5.358, 12.828], [7.186, 9.444, 6.766], [9.342, 6.778, 17.096], [4.048, 10.215, 22.812], [7.246, 6.203, 14.721], [9.323, 7.939, 18.64], [9.284, 2.568, 20.81], [7.544, 7.775, 22.766], [7.55, 10.218, 22.814], [5.795, 3.816, 22.394], [5.682, 2.575, 18.621], [7.547, 1.158, 21.289], [6.074, 9.4, 17.158], [7.546, 1.719, 19.092], [4.045, 2.522, 22.761], [2.299, 7.759, 18.672], [4.05, 6.402, 21.288], [9.297, 0.038, 21.0], [3.864, 4.359, 15.771], [4.044, 4.966, 22.82], [9.462, 1.345, 16.914], [2.29, 2.562, 20.809], [0.55, 4.962, 22.824], [9.292, 7.816, 20.809], [5.799, 0.039, 20.997], [3.82, 3.742, 18.806], [9.167, 4.331, 18.136], [3.554, 2.061, 16.761], [2.369, 2.265, 18.554], [6.093, 4.292, 17.783], [0.492, 6.589, 19.199], [5.8, 9.067, 22.386], [5.793, 2.566, 20.806], [6.411, 7.818, 15.438], [7.545, 4.967, 22.824], [9.382, 2.481, 18.636], [0.689, 8.968, 18.327], [0.54, 2.52, 22.765], [9.294, 3.817, 22.399], [5.631, 7.996, 18.673], [5.799, 5.286, 21.004], [5.536, 6.834, 17.018], [7.547, 6.406, 21.294], [2.303, 6.225, 17.393], [7.849, 9.131, 15.229], [2.301, 9.064, 22.387], [0.551, 6.4, 21.292], [7.675, 0.251, 16.374], [0.18, 9.746, 15.735], [2.306, 7.811, 20.802], [7.54, 2.524, 22.767], [4.054, 7.773, 22.76], [9.298, 5.29, 21.012], [4.244, 5.212, 17.482], [4.047, 1.153, 21.287], [0.297, 5.386, 17.406], [1.898, 0.484, 17.341], [7.057, 0.073, 12.03], [0.513, 1.42, 19.229], [0.556, 7.77, 22.758], [6.01, 1.487, 16.827], [2.299, 5.284, 21.002], [9.298, 9.069, 22.392], [1.128, 3.517, 17.676], [7.471, 7.065, 19.102], [0.548, 10.211, 22.817], [4.734, 2.639, 15.142], [4.114, 0.062, 17.042], [4.162, 1.16, 19.096], [2.295, 0.036, 20.998], [0.546, 1.152, 21.291], [2.296, 3.816, 22.394], [3.847, 9.083, 18.553], [5.8, 7.815, 20.802], [5.77, 7.889, 9.121], [6.835, 7.147, 11.937], [7.662, 1.391, 12.706], [0.238, 10.397, 17.18], [7.657, 5.448, 17.745], [8.816, 9.685, 17.815], [9.226, 8.693, 13.979], [1.991, 3.612, 15.752], [6.313, 3.699, 14.486], [0.503, 5.08, 15.457], [3.397, 2.562, 13.703], [7.239, 10.198, 9.821], [2.801, 9.327, 13.28], [0.84, 3.022, 14.041], [4.135, 6.624, 19.191], [3.313, 9.028, 15.947]]}, "structure_after_r2SCAN": {"cell_angstrom": [10.5, 10.5, 28.0], "elements": "O O O O O O Si O O O O Si O Si O O O O O O Si Si O O O Si O O Si Si O O Si O O O Si Si O O O Si O Si O Si O O O O O Si Si Si O O Si Si O Si O Si O Si O O O Si O O O Si O O O Hf O O O Hf Hf Hf O O O Hf Hf O O O O O O O O O O O Hf O O Hf O Hf O Hf O O Hf Hf O O Hf O O Hf Hf Hf O O O O O Hf Hf Hf O O O O O O Hf O O O Hf Hf O O Hf Hf O O Li Li V V Li O Li Li O O O Li O O O O", "tags": "1000110101101101010001000110101111010011010010111001100011011011001000101211222212112122121222211111122121122121211221122221211112122112111222121111111111111111", "positions_angstrom": [[8.878, 4.228, 14.068], [0.661, 9.747, 8.152], [6.392, 0.08, 5.887], [7.056, 6.276, 7.777], [9.249, 1.637, 11.907], [6.688, 4.347, 9.712], [3.548, 4.322, 8.399], [1.574, 1.008, 12.496], [1.014, 5.761, 5.529], [0.118, 9.27, 12.539], [5.059, 8.45, 14.049], [2.032, 4.522, 5.828], [4.469, 0.438, 14.817], [9.565, 8.692, 11.366], [0.21, 8.219, 6.034], [8.662, 1.902, 9.39], [8.786, 9.761, 6.877], [3.618, 5.539, 9.412], [6.623, 9.384, 8.301], [3.448, 2.837, 9.046], [7.683, 5.137, 8.708], [3.837, 9.451, 14.44], [4.848, 4.446, 7.429], [6.923, 8.059, 5.952], [3.56, 4.6, 5.176], [10.241, 6.35, 9.509], [4.798, 4.563, 11.509], [0.083, 6.417, 7.94], [1.533, 10.349, 9.395], [8.781, 2.547, 7.901], [8.389, 8.086, 12.202], [2.737, 6.099, 11.736], [1.607, 9.91, 12.29], [1.852, 9.496, 10.734], [0.452, 0.403, 5.774], [1.881, 3.522, 11.624], [10.4, 6.648, 6.33], [6.131, 1.59, 6.454], [0.768, 5.276, 10.114], [7.596, 1.294, 14.33], [1.228, 3.154, 5.379], [1.475, 5.092, 11.547], [7.602, 1.926, 7.014], [0.953, 1.858, 6.34], [10.356, 7.733, 10.322], [5.069, 4.354, 5.823], [8.707, 5.882, 9.709], [5.225, 7.105, 10.783], [6.608, 2.654, 11.798], [2.431, 1.623, 6.949], [10.278, 2.245, 7.394], [1.956, 2.519, 12.892], [9.612, 1.075, 10.42], [3.51, 1.493, 8.142], [5.62, 2.829, 5.502], [5.017, 1.381, 7.608], [7.389, 4.864, 13.882], [6.335, 4.162, 11.299], [8.871, 6.285, 5.844], [4.147, 5.946, 10.903], [0.648, 1.136, 9.917], [7.275, 6.494, 6.185], [7.211, 5.158, 12.26], [10.465, 4.488, 13.989], [2.263, 4.556, 7.44], [8.531, 4.134, 7.769], [9.155, 10.0, 10.403], [10.399, 9.663, 6.706], [6.222, 5.468, 5.43], [3.064, 0.186, 8.951], [0.355, 5.371, 12.689], [7.186, 9.444, 6.766], [9.342, 6.972, 16.899], [4.023, 10.414, 22.628], [7.261, 6.317, 14.576], [9.314, 8.106, 18.466], [9.259, 2.768, 20.627], [7.519, 7.974, 22.583], [7.525, 10.417, 22.631], [5.77, 4.015, 22.211], [5.657, 2.761, 18.452], [7.522, 1.357, 21.106], [6.068, 9.55, 17.021], [7.524, 1.9, 18.904], [4.02, 2.721, 22.578], [2.294, 7.953, 18.469], [4.025, 6.602, 21.105], [9.272, 0.238, 20.817], [3.853, 4.491, 15.603], [4.019, 5.165, 22.636], [9.429, 1.512, 16.745], [2.265, 2.761, 20.626], [0.525, 5.161, 22.641], [9.267, 8.015, 20.625], [5.774, 0.238, 20.814], [3.797, 3.918, 18.611], [9.152, 4.527, 17.98], [3.477, 2.217, 16.594], [2.33, 2.443, 18.38], [6.077, 4.456, 17.602], [0.481, 6.766, 19.014], [5.774, 9.267, 22.203], [5.768, 2.765, 20.623], [6.44, 7.937, 15.298], [7.52, 5.166, 22.64], [9.358, 2.671, 18.45], [0.665, 9.143, 18.182], [0.515, 2.719, 22.581], [9.269, 4.016, 22.215], [5.616, 8.152, 18.507], [5.774, 5.486, 20.821], [5.542, 6.979, 16.856], [7.522, 6.605, 21.111], [2.288, 6.399, 17.214], [7.862, 9.272, 15.128], [2.276, 9.264, 22.204], [0.526, 6.599, 21.108], [7.635, 0.389, 16.262], [0.167, 9.908, 15.613], [2.281, 8.01, 20.619], [7.514, 2.723, 22.584], [4.029, 7.972, 22.576], [9.273, 5.489, 20.829], [4.219, 5.38, 17.293], [4.022, 1.352, 21.103], [0.283, 5.568, 17.229], [1.886, 0.63, 17.219], [7.008, 0.085, 11.967], [0.472, 1.59, 19.046], [0.53, 7.97, 22.575], [5.941, 1.638, 16.678], [2.273, 5.483, 20.818], [9.273, 9.268, 22.209], [1.09, 3.693, 17.515], [7.46, 7.226, 18.927], [0.523, 10.41, 22.634], [4.712, 2.753, 15.016], [4.065, 0.218, 16.935], [4.133, 1.348, 18.926], [2.27, 0.235, 20.815], [0.521, 1.351, 21.108], [2.271, 4.015, 22.211], [3.854, 9.262, 18.462], [5.774, 8.014, 20.619], [5.716, 7.903, 9.082], [6.826, 7.158, 11.864], [7.6, 1.421, 12.62], [0.206, 10.582, 17.05], [7.639, 5.611, 17.55], [8.811, 9.87, 17.695], [9.247, 8.73, 13.944], [1.996, 3.758, 15.615], [6.296, 3.817, 14.399], [0.514, 5.214, 15.298], [3.394, 2.609, 13.576], [7.198, 10.162, 9.854], [2.732, 9.333, 13.268], [0.836, 3.086, 13.968], [4.112, 6.792, 19.008], [3.266, 9.1, 15.922]]}, "run_times": ["melt and quench of 2 cells with the learned potential PET-MAD, 64 runs (160 atoms): 2,052 to 5,844 s each on 4 vCPUs (AMD EPYC, Intel Xeon).", "r²SCAN relaxation, 127 runs (160 atoms): 99 to 671 s each on 16 vCPUs (AMD EPYC, Intel Xeon).", "HSE06 single point, 4 runs (160 atoms): 463 to 882 s each on 16 vCPUs (AMD EPYC, Intel Xeon)."]}